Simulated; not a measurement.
{"formula": "Rb2NaTiF6", "space_group": "Immm", "property": "lattice thermal conductivity", "of": {"temperature_K": 300}, "method": {"name": "harmonic phonons by finite displacements in r²SCAN+U", "program": "Our DFT code for the forces and phonopy 4.13 for the interpolation, with our own scripts for the force constants and sums", "known_error": "In our tests of r²SCAN, 11 of 136 crystals with a measured structure had an imaginary mode, and in 7 crystals whose lowest mode was at 20i to 73i cm⁻¹, VASP's lay within 9 cm⁻¹ of it."}, "notes": ["Wavevectors q are in the reciprocal axes of the conventional cell.", "The remaining notes are on the crystal's structure and ground state.", "In our tests on five chlorides and bromides, the gap in r²SCAN with a U was up to 1.5 eV too narrow. We have tested no fluoride, whose gap may be several eV too narrow.", "r²SCAN+U can choose the wrong magnetic order, or give one to a crystal that really has none.", "A U can give moments to a compound with one d electron that really has none, as it does the metal SrVO₃, and VO₂, whose ions really pair.", "With a U, an order of the d orbitals can distort a crystal far more than it really does."], "caution": "Some of these results are doubtful; see the notes after them.", "values": {"conductivity_W_per_m_K": null}, "structure": {"cell": {"a": 5.943, "b": 6.047, "c": 8.558}, "sites": [["Rb", "4i", 0, 0, 0.2512], ["Na", "2b", 0, 0.5, 0.5], ["Ti", "2d", 0.5, 0, 0.5], ["F", "4j", 0.5, 0, 0.2653], ["F", "8n", 0.2294, 0.2649, 0]], "relaxed_in": "r²SCAN+U (U = 1.4 eV on Ti)", "starting_structure": "a calculated one from the Materials Project"}, "ground_state": {"method": "r²SCAN+U", "program": "our DFT code", "energy_above_hull_meV_per_atom": 0, "magnetic_order": "ferromagnetic", "kind_of_order_is_decided_in_this_method": false}, "notes_on_the_results": {"notes": ["No conductivity was calculated, since the Boltzmann equation needs every phonon to be real.", "There are imaginary modes at 1 of the 5 wavevectors that were calculated. The lowest calculated mode is 15i cm⁻¹ at q = (0, 1/2, 1/2). It has 50% of its kinetic energy on Rb and 49% on F, and moves the atoms mostly along a. F moves furthest. So the crystal would probably distort at 0 K, unless zero-point motion prevents it. Heat can make such a structure stable, which harmonic phonons can't show. The interpolation between the waves goes down to 37i cm⁻¹, which may be its own error.", "Its d or f orbitals are ordered, and how its modes split depends on which of their states the search found.", "The remaining notes are on the crystal's structure and ground state.", "The crystal's relaxation began in space group Fm-3m with 10 atoms in the primitive cell, and didn't keep that symmetry.", "The magnetic order is undecided, since the lowest states are too close to rank with confidence.", "The gap depends on the order: in r²SCAN+U and on the same k-points, another state, with opposed spins and no net moment, has a gap that is 0.05 eV wider."]}, "run_times": {"this_property": ["Our DFT code, r²SCAN+U single point (10 atoms, 6×6×6 k-mesh, spin-polarised): 28 s on 4 vCPUs (AMD EPYC).", "Our DFT code, r²SCAN+U single point, 48 runs (spin-polarised): from 22 s (10 atoms, 6×6×6 k-mesh) to 72 s (20 atoms, 108 k-points) on 16 vCPUs (AMD EPYC), summing to 39 min.", "Our DFT code, PBEsol+U single point, 4 runs (10 atoms, spin-polarised): from 6 s (45 k-points, light settings) to 10 s (4×4×4 k-mesh) on 4 vCPUs (AMD EPYC), summing to 30 s.", "Our DFT code, PBEsol+U search for the lowest filling of the orbitals, 2 runs (10 atoms, 16 k-points, spin-polarised, light settings): 4 to 18 s each on 4 vCPUs (AMD EPYC).", "Our DFT code, PBEsol+U relaxation (10 atoms, 4×4×4 k-mesh, spin-polarised, 6 steps): 17 s on 4 vCPUs (AMD EPYC).", "Our DFT code, PBEsol+U relaxation (10 atoms, 288 k-points, spin-polarised, 2 steps): 8 s on 16 vCPUs (AMD EPYC).", "Our DFT code, PBEsol+U single point with band energies (10 atoms, 288 k-points, bands at 92 k-points, spin-polarised): 12 s on 16 vCPUs (AMD EPYC).", "Our DFT code, PBEsol+U single point with band energies, 2 runs (10 atoms, 288 k-points, spin-polarised): 15 s (bands at 8 k-points) and 17 s (bands at 24 k-points) on 4 vCPUs (AMD EPYC).", "Our DFT code, PBEsol+U DFPT permittivity and Born charges with their ground state (10 atoms, 4×4×4 k-mesh, further k-points of its own for the field's response, spin-polarised): 31 s on 16 vCPUs (AMD EPYC).", "phonopy, phonon spectrum and thermal properties from given force constants (10 atoms): 4 s on 4 vCPUs (AMD EPYC).", "phonopy, phonon density of states from given force constants (10 atoms): 3 s on 4 vCPUs (AMD EPYC).", "Together these used 11 vCPU-hours."]}}